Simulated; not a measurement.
{"formula": "Tl2SeO4", "space_group": "Pnma", "property": "relaxed structure and ground state", "method": {"name": "SCAN", "program": "VASP 6.6.1", "in_general": "The crystal is relaxed with density functional theory in VASP, a plane-wave PAW code, using SCAN, a meta-GGA functional, with spin. DFT starts from a learned potential's guess (PET-MAD or PET-OMat) where that lies near the starting structure, and from the starting structure too where the guess goes far. A few collinear magnetic orders are tried wherever a moment survives, and the relaxation keeps the starting symmetry unless such an order lowers it. All this is at 0 K, for perfectly ordered crystals, without zero-point energy, spin–orbit coupling, a Hubbard U or long-range dispersion forces. VASP gives the energies, forces and stresses, and our own optimiser moves the atoms and the cell, with the stress corrected for the finite cutoff.", "caveats": ["Spin–orbit coupling, which is left out, may narrow this gap. In our tests on 202 insulators with thallium, pooled over methods from PBE and r²SCAN to hybrids and G₀W₀, it took 0.15 eV off the gap in the median, and up to 1.0."]}, "values": {"volume_Å3_per_atom": 18.59, "density_g_per_cm3": 7.04, "formation_energy_eV_per_atom": -0.897, "band_gap_eV": 3.73, "least_direct_gap_eV": 3.73, "magnetic_order": "none"}, "structure": {"cell": {"a": 7.951, "b": 5.969, "c": 10.968}, "sites": [["Tl", "4c", 0.0064, 0.25, 0.2131], ["Tl", "4c", 0.3311, 0.25, 0.9227], ["Se", "4c", 0.2905, 0.25, 0.5744], ["O", "4c", 0.2189, 0.25, 0.4319], ["O", "4c", 0.4981, 0.25, 0.5762], ["O", "8d", 0.2176, 0.0216, 0.6424]], "relaxed_in": "SCAN", "starting_structure": "a measured one from the Crystallography Open Database", "before_relaxation": {"space_group": "Pnma", "cell": {"a": 7.938, "b": 6.084, "c": 10.965}, "sites": [["Tl", "4c", 0.0017, 0.25, 0.2162], ["Tl", "4c", 0.3283, 0.25, 0.9164], ["Se", "4c", 0.2915, 0.25, 0.5784], ["O", "4c", 0.218, 0.25, 0.4399], ["O", "4c", 0.495, 0.25, 0.5768], ["O", "8d", 0.2202, 0.032, 0.6448]]}}, "measured": ["Measured at 30 K: a = 7.938 Å, b = 6.084 Å and c = 10.965 Å (Journal of Solid State Chemistry 177, 1127, 2004; COD 1533173). The relaxed volume is 1.7% smaller. In the measured cell, the relaxed fractional coordinates put every atom within 0.09 Å of its measured place. One Se atom's 4 nearest O in the measured crystal lie at a mean of 1.62 Å, and in the relaxed one the same atoms lie at a mean of 1.66 Å. Either the calculation or the measurement may be at fault, since published coordinates are often much less sure than the cell."], "notes_on_the_results": {"notes": ["Relaxed Tl₂SeO₄: space group Pnma, 28 atoms in the primitive cell, 18.59 Å³ per atom, 7.04 g/cm³", "Neighbours: Tl1 has 7 O at 2.78 to 3.17 Å [2 more O at 3.34 Å]. Tl2 has 5 O (1 at 2.65, 2 at 2.93 and 2 at 3.01 Å) [5 more O at 3.44 to 3.48 Å]. Se has 4 O (1 at 1.65 and 3 at 1.66 Å) [SeO₄ tetrahedron]. O1 has 1 Se at 1.66 Å and 4 Tl (1 at 2.78, 1 at 2.93 and 2 at 3.01 Å). O2 has 1 Se at 1.65 Å and 2 Tl at 2.65 and 3.17 Å. O3 has 1 Se at 1.66 Å and 3 Tl (1 at 2.84, 1 at 2.88 and 1 at 2.93 Å). The shortest Tl–Tl distance is 3.98 Å.", "DFT ends in this structure from the starting structure. From a learned potential's guess it ends with 24 of the 28 atoms over 0.15 Å from their places here, by up to 0.41 Å for O, in a cell that is strained by up to 3%. That is 12 meV lower for all 28 atoms together.", "Formation energy: −0.897 eV per atom, from hcp Tl (space group P6_3/mmc), trigonal Se (space group P3_121) and O₂ molecules.", "Magnetism: no moments survive from a start with parallel spins.", "Band gap (SCAN): 3.73 eV, direct, at a point near k = (0.37, 0, 0). The valence bands are as high at a point near k = (0.08, 0.22, 0), to within 0.01 eV. Spin–orbit coupling, which is left out, may narrow this gap. In our tests on 202 insulators with thallium, pooled over methods from PBE and r²SCAN to hybrids and G₀W₀, it took 0.15 eV off the gap in the median, and up to 1.0. Here k is in the reciprocal axes of the conventional cell."]}, "run_times": {"this_calculation": ["The learned potential PET-MAD, first guess at the structure, which DFT may not use (28 atoms): 12 s on 4 vCPUs (AMD EPYC).", "VASP, SCAN single point, 2 runs (28 atoms, 12 k-points, spin-polarised, light settings): 11 to 12 min each on 4 vCPUs (AMD EPYC).", "The learned potential PET-OMat, finite-difference Hessian to precondition DFT's relaxation, 5 runs (28 atoms): 9 to 12 s each on 4 vCPUs (AMD EPYC), summing to 51 s.", "VASP, SCAN relaxation, 5 runs (28 atoms): from 16 min (12 k-points, 9 steps) to 22 min (12 k-points, 8 steps) on 16 vCPUs (AMD EPYC), summing to 91 min.", "VASP, SCAN single point with band energies (28 atoms, 24 k-points, bands at 90 k-points): 31 min on 16 vCPUs (AMD EPYC).", "Together these used 34 vCPU-hours."]}}